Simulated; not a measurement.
{"fragment": "cyclo[C(C(C)(CH3))CHCHC(CH2)CHCH]", "formula": "C10H9", "face": "Ru(10-11)", "about": "Part of a network of reactions for the thermal atomic layer deposition of Ru on itself. The slab was cut from the crystal at rev-vdW-DF2's lattice (a = 2.711, c = 4.276 Å), and is 6.5 Å thick, with its lowest 50% of atoms held. In rev-vdW-DF2 its surface energy is 10% above that of the lowest face that was tried, (0001). In rev-vdW-DF2's tests of this slab with Cl, CO and an adatom, a finer k-mesh than the energies' moved an energy of adsorption by up to 0.02 eV (1.0%), a wider cell (where the site was the same) by 0.008 eV (0.4%), and more held layers by 0.09 eV (4.8%), where the percentages are of those energies' mean size.", "method": "Plane-wave PAW DFT. rev-vdW-DF2 made the structures and vibrations, from starts that learned potentials proposed, and r²SCAN+rVV10, optB88-vdW and RPBE are single points on those structures. optB88-vdW is close kin to rev-vdW-DF2, so their agreement shows little, and RPBE has no dispersion, so it binds large fragments too weakly. A star marks what is adsorbed. Each fragment is alone in its cell on a clean face, where a film that grows is crowded and rough. Energies are electronic, with no zero-point energy unless they say so. The slab is Ru96, with its lowest 48 atoms held, in a cell of 1.59 nm² by 22.5 Å, with a dipole correction. Its k-mesh is 2×2 shifted for structures and 2×2 shifted for energies, which are extrapolated from a Gaussian smearing of 0.2 eV. Each energy had a search for lower electronic states. rev-vdW-DF2's also tested for a magnet, and the other methods have spin only where it found one. Free molecules and solids were relaxed in rev-vdW-DF2 too, in cells and meshes of their own, and each method has one cutoff for them and the slab. Atoms count as bonded within 1.22 times the sum of their covalent radii plus 0.1 Å, and hollows of different stacking aren't told apart. Wavenumbers are with the slab held still, so by the reduced mass the stretch of a bond to one of its atoms is too low, by up to about half where that atom is much the lighter.", "search": "The learned potential PET-MAD relaxed 112 starts, which were made by docking it at random sites. It then tried 96 changes to the lowest. Another learned potential relaxed 144 more starts. DFT relaxed 4 of the proposed structures.", "known_errors": ["Against 9 binding energies of H, O and small molecules on Ru, Rh and Ir, derived from measurements, the mean absolute error was 0.33 eV (29% of the mean size) in rev-vdW-DF2, 0.49 (43%) in r²SCAN+rVV10, 0.33 (29%) in optB88-vdW and 0.29 (25%) in RPBE. In rev-vdW-DF2, all of them were too strong. RPBE's error is mostly that of NH₃ and two alkanes, which it binds too weakly or not at all. In rev-vdW-DF2, 7 differences between them of over 0.2 eV (0.61 on average) were 25% off, and 100% had the right sign. So rev-vdW-DF2 missed our pass mark (0.2 eV and 25%, with differences under 50% off and 85% right in sign). Trends between faces are barely tested. No measured case had a halogen, a precursor or a large ligand, or was on Mo or a compound.", "A random 75 early fragments were searched again, about three times as hard and from another seed. In rev-vdW-DF2 that found a state over 0.1 eV lower (3% of a mean formation energy) in 6 of them, by at most 0.8 eV. The larger ones among them had had about 50 to 65 starts on PET-MAD, where later ones have 112."], "first_starts_that_became_something_else_on_PET-MAD": {"cyclo[C(C(C)(CH3))CHCC(CH2)CHCH]* + H*": 7, "cyclo[C(C(C)(CH3))CCHC(CH2)CHCH]* + H*": 3, "cyclo[C(C(C)(CH3))CHCHC(CH)CHCH]* + H*": 3, "cyclo[C(CCCH3)CHCHC(CH2)CHCH]*": 1, "others": 5}, "formation_energy_eV": {"reaction": "10 CH4(g) → cyclo[C(C(C)(CH3))CHCHC(CH2)CHCH]* + 15.5 H2(g)", "rev-vdW-DF2": 6.69, "r²SCAN+rVV10": 7.65, "optB88-vdW": 6.96, "RPBE": 10.57, "range": "3.88 eV, 49% of their mean size (0.96 eV without RPBE)", "signs": "agree"}, "in_rev-vdW-DF2": {"bonded": "C to 4 Ru; C to 1 Ru (×8)", "bonds_to_the_slab_Å": {"C1–Ru(s)": [2.13, 2.14, 2.16, 2.19], "C2–Ru(s)": [2.25], "C7–Ru(s)": [2.38], "C8–Ru(s)": [2.15], "C10–Ru(s)": [2.22], "C12–Ru(s)": [2.38], "C13–Ru(s)": [2.21], "C16–Ru(s)": [2.14], "C18–Ru(s)": [2.34]}, "own_bonds_Å": {"C1–C2": 1.45, "C2–C3": 1.51, "C2–C7": 1.49, "C7–C8": 1.44, "C8–C10": 1.44, "C10–C12": 1.47, "C12–C13": 1.46, "C12–C16": 1.44, "C7–C18": 1.46, "C16–C18": 1.47}, "bader_charge_e": -1.07, "bader_charges_e": {"C1": -0.57, "C2": -0.06, "C3": 0.03, "C7": -0.07, "C8": -0.1, "C10": -0.13, "C12": -0.06, "C13": -0.15, "C16": -0.13, "C18": -0.12}, "work_function_eV": {"clean": 5.2, "with_it": 4.48}, "d_band_centre_of_the_bonded_atoms_when_clean_eV": -1.37, "largest_move_of_a_slab_atom_Å": 0.16, "wavenumbers_cm-1": "86 116 123 184 190 216 295 300 329 351 363 399 435 486 495 504 546 556 579 626 660 672 731 772 788 803 841 909 921 943 969 996 1009 1053 1082 1165 1212 1222 1252 1284 1310 1350 1373 1379 1402 1413 1421 1422 2903 2962 2968 2974 3001 3041 3043 3060 3063", "poses_and_their_eV_above_it_on_the_structures_mesh": [["C to 4 Ru; C to 1 Ru (×8)", 0.0], ["C to 4 Ru; C to 1 Ru (×7)", 0.02], ["C to 3 Ru; C to 1 Ru (×7); C to 2 Ru", 0.06], ["C to 4 Ru; C to 1 Ru (×7); C to 2 Ru", 0.09]], "structure_Å": "C1 0.00 0.00 0.88; C2 1.06 -0.17 1.86; C3 1.40 0.81 2.94; H4 0.90 0.53 3.88; H5 1.07 1.82 2.66; H6 2.49 0.86 3.13; C7 1.48 -1.60 2.01; C8 2.85 -1.98 2.24; H9 3.58 -1.25 2.60; C10 3.21 -3.34 1.98; H11 4.25 -3.64 2.20; C12 2.21 -4.41 1.99; C13 2.69 -5.79 1.99; H14 1.96 -6.53 2.33; H15 3.67 -5.93 2.45; C16 0.83 -4.03 2.13; H17 0.13 -4.71 2.62; C18 0.45 -2.62 1.97; H19 -0.54 -2.34 2.34; Ru(s) 0.04 -1.90 -0.21; Ru(s) 1.79 0.24 -0.23; Ru(s) -0.25 1.94 0.02; Ru(s) -1.98 -0.17 0.05; Ru(s) 2.76 -2.23 0.11; Ru(s) 0.86 -4.38 0.02; Ru(s) 2.92 -6.03 -0.20"}, "run_times": ["a search for a fragment's poses with the learned potential PET-MAD (115 atoms): 698 s on 16 vCPUs (Intel Xeon).", "relaxations with a learned potential, and not DFT (115 atoms): 36 s on one shared H100.", "rev-vdW-DF2 relaxation of a slab, 5 runs (96 to 115 atoms): 107 to 447 s each on 16 vCPUs (AMD EPYC, Intel Xeon).", "rev-vdW-DF2 single point on a slab, with a search for lower electronic states, 4 runs (96 to 115 atoms): 80 to 923 s each on 16 vCPUs (AMD EPYC, Intel Xeon).", "r²SCAN+rVV10 single point on a slab, with a search for lower electronic states, 2 runs (96 to 115 atoms): 357 to 521 s each on 16 vCPUs (Intel Xeon).", "optB88-vdW single point on a slab, with a search for lower electronic states, 2 runs (96 to 115 atoms): 49 to 60 s each on 16 vCPUs (AMD EPYC).", "RPBE single point on a slab, with a search for lower electronic states, 2 runs (96 to 115 atoms): 42 to 49 s each on 16 vCPUs (AMD EPYC).", "rev-vdW-DF2 force constants of an adsorbate by finite differences in the DFT code, 4 runs (115 atoms): 960 to 3,098 s each on 16 vCPUs (Intel Xeon)."]}